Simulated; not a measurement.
{"formula": "C22H20N6O10Zn", "space_group": "P-1", "property": "spin–orbit splittings at the band edges", "method": {"name": "r²SCAN with spin–orbit coupling", "program": "dft", "known_error": "In our tests on 11 semiconductors with no atom heavier than tellurium, r²SCAN's split-off energies were typically 5% under the measured ones (in Carrier and Wei, arXiv:cond-mat/0403409), while its gaps are usually too narrow, and its spin splittings have had only one test against measurement (Sakano et al., arXiv:1205.3005)."}, "notes": ["The bands, and so the gap, were made self-consistent with spin–orbit coupling, with no atom moved.", "The crystal has an inversion, which with time reversal keeps every level twofold, so no band's spins are split.", "Coordinates of k are in the reciprocal axes of the conventional cell.", "The remaining notes are on the crystal's structure and ground state.", "In a crystal of molecules, the gap in r²SCAN+rVV10 was typically 35 to 45% narrower than by G₀W₀ in our tests."], "values": {"r²SCAN_gap_without_the_coupling_eV": 2.25, "r²SCAN_gap_with_the_coupling_eV": 2.26, "valence_top_at": "near k = (−0.51, 0.45, 0.56)", "conduction_bottom_at": "zone-boundary point k = (0, 0.5, −0.5)", "valence_spin_splitting_meV": 0, "valence_spin_splitting_coefficient_α_eV_Å": 0, "conduction_spin_splitting_meV": 0, "conduction_spin_splitting_coefficient_α_eV_Å": 0}, "structure": {"cell": {"a": 4.942, "b": 6.467, "c": 18.606, "alpha": 93.73, "beta": 97.87, "gamma": 110.58}, "sites": [["Zn", "1a", 0, 0, 0], ["C", "2i", 0.0285, 0.6679, 0.6068], ["C", "2i", 0.0244, 0.6263, 0.9106], ["C", "2i", 0.0187, 0.9628, 0.6804], ["C", "2i", 0.1657, 0.99, 0.3731], ["C", "2i", 0.1539, 0.2959, 0.4503], ["C", "2i", 0.1875, 0.2974, 0.1329], ["C", "2i", 0.2547, 0.1201, 0.4413], ["C", "2i", 0.3462, 0.3652, 0.2034], ["C", "2i", 0.3689, 0.5396, 0.2613], ["C", "2i", 0.4349, 0.0854, 0.1534], ["C", "2i", 0.4389, 0.0778, 0.5019], ["O", "2i", 0.0822, 0.4668, 0.8827], ["O", "2i", 0.1382, 0.7297, 0.9737], ["O", "2i", 0.2137, 0.6655, 0.2449], ["O", "2i", 0.3365, 0.2102, 0.9478], ["O", "2i", 0.477, 0.4334, 0.6794], ["N", "2i", 0.1169, 0.7963, 0.6712], ["N", "2i", 0.2466, 0.1229, 0.1029], ["N", "2i", 0.4994, 0.2275, 0.2145], ["H", "2i", 0.111, 0.5336, 0.6024], ["H", "2i", 0.0923, 0.0637, 0.7333], ["H", "2i", 0.0914, 0.6159, 0.1934], ["H", "2i", 0.2349, 0.8524, 0.361], ["H", "2i", 0.2178, 0.4022, 0.502], ["H", "2i", 0.2796, 0.3318, 0.9303], ["H", "2i", 0.3509, 0.7691, 0.7369], ["H", "2i", 0.4733, 0.1815, 0.5533], ["H", "2i", 0.5329, 0.2681, 0.9779], ["H", "2i", 0.5286, 0.9596, 0.1455]], "relaxed_in": "r²SCAN+rVV10", "starting_structure": "a measured one from the Crystallography Open Database"}, "ground_state": {"method": "r²SCAN+rVV10", "program": "dft", "energy_above_hull_meV_per_atom": 176, "magnetic_order": "none"}, "notes_on_the_results": {"notes": ["Without the coupling, neither edge is a threefold level that lies clear of the other bands, so no split-off energy is given.", "The remaining notes are on the crystal's structure and ground state.", "Its volume ends 6% smaller than in the measured structure from which it began. The calculation leaves out thermal and zero-point expansion."]}, "run_times": {"this_property": ["r²SCAN single point, 2 runs (59 atoms): 12 s (20 k-points) and 21 s (70 k-points) on 16 vCPUs (Intel Xeon).", "r²SCAN single point with band energies, 3 runs (59 atoms, 20 k-points): from 13 s (bands at 59 k-points) to 17 s (bands at 96 k-points) on 16 vCPUs, summing to 43 s.", "r²SCAN+SOC single point with band energies (59 atoms, 20 k-points, with a search for the band edges over many further k-points): 35 s on 16 vCPUs (Intel Xeon).", "Together these used 30 vCPU-minutes."]}}